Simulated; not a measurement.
{"formula": "CoFe2O4", "space_group": "Imma", "property": "relaxed structure and ground state", "method": {"name": "r²SCAN+U (U = 2.3 eV on Co and 2.5 eV on Fe)", "program": "dft", "in_general": "The crystal is relaxed with density functional theory in a plane-wave PAW code, using r²SCAN+U, with spin. That is r²SCAN, a meta-GGA functional, with Dudarev's U of 1.4 eV on Ti, 1 eV on V, 1 eV on Cr, 1.7 eV on Mn, 2.5 eV on Fe, 2.3 eV on Co, 2.4 eV on Ni, 2.7 eV on Mo and 3 eV on W. DFT starts from a learned potential's guess (PET-MAD or PET-OMat) where that lies near the starting structure, and from the starting structure too where the guess goes far. A few collinear magnetic orders are tried wherever a moment survives, and the relaxation keeps the starting symmetry unless such an order, or an order of the orbitals, lowers it. All this is at 0 K, for perfectly ordered crystals, without zero-point energy, spin–orbit coupling or long-range dispersion forces. Each U acts on the metal's d orbitals, made orthogonal to its neighbours' orbitals. Shinagawa et al. fitted the values to oxides' enthalpies and cathodes' voltages (2026, arXiv:2611.35542), and we refitted V's and Fe's to measured enthalpies, since theirs act on other orbitals and are too strong on these. With a U the d electrons can settle in several states. So where a magnetic ion's electrons have a choice of orbitals, or a magnet has little or no gap, the DFT code searches for the lowest state within the cell. Where its orbitals have less symmetry than the crystal, the atoms are free to follow. Bonding puts some charge into orbitals that are formally empty, most often under 0.4 of an electron for each orbital and spin, but up to about 0.75 in those that point at the anions around trivalent or tetravalent Mn or Ni. So a d shell's printed occupations add up to more than its ion's count, by about 0.3 for a divalent ion in an oxide, 1 for a trivalent one, 2 for a tetravalent one, and 2 to 4.5 where it is formally empty.", "caveats": ["The reference energies of O₂, F₂, Cl₂ and each metal with a U, and most values of U, were fitted to measured formation enthalpies, which may have included this crystal's.", "Iron's U was chosen here to suit measured enthalpies, one measured voltage and the measured band gap of Fe₂O₃.", "The real crystal is a cubic spinel that is mostly inverse, with Co and Fe mixed on the octahedral sites. This is an ordered model of the wholly inverse one, in Imma, whose a and b axes lie at 45° to the cube's."]}, "caution": "Some of these results are doubtful; see the notes after them.", "values": {"volume_Å3_per_atom": 10.58, "density_g_per_cm3": 5.26, "formation_energy_eV_per_atom": -1.6, "band_gap_eV": 1.43, "least_direct_gap_eV": 1.54, "magnetic_order": "ferrimagnetic", "net_spin_moment_μB_per_formula_unit": 3.0, "largest_atomic_spin_moment_μB": 3.96}, "structure": {"cell": {"a": 5.953, "b": 5.903, "c": 8.431}, "sites": [["Co", "4a", 0, 0, 0], ["Fe", "4c", 0.25, 0.25, 0.25], ["Fe", "4e", 0, 0.25, 0.6197], ["O", "8h", 0, 0.0147, 0.2503], ["O", "8i", 0.2435, 0.25, 0.0112]], "relaxed_in": "r²SCAN+U (U = 2.3 eV on Co and 2.5 eV on Fe)", "starting_structure": "a guess, made by putting its elements into the structure of NiFe2O4 from the Materials Project", "before_relaxation": {"space_group": "Imma", "cell": {"a": 5.936, "b": 5.939, "c": 8.341}, "sites": [["Co", "4a", 0, 0, 0], ["Fe", "4c", 0.25, 0.25, 0.25], ["Fe", "4e", 0, 0.25, 0.6225], ["O", "8h", 0, 0.0135, 0.2477], ["O", "8i", 0.2404, 0.25, 0.0084]]}}, "notes_on_the_results": {"notes": ["Relaxed CoFe₂O₄: space group Imma, 14 atoms in the primitive cell, 10.58 Å³ per atom, 5.26 g/cm³", "Neighbours: Co has 6 O (4 at 2.07 and 2 at 2.11 Å) [CoO₆ octahedron, angles 86 to 94°]. Fe1 has 6 O (2 at 2.01 and 4 at 2.04 Å) [FeO₆ octahedron, angles 86 to 94°]. Fe2 has 4 O (2 at 1.88 and 2 at 1.91 Å) [FeO₄ tetrahedron]. O1 has 3 Fe (1 at 1.91 and 2 at 2.04 Å) and 1 Co at 2.11 Å. O2 has 2 Fe at 1.88 and 2.01 Å and 2 Co at 2.07 Å. The shortest Co–Co distance is 2.95 Å, Co–Fe 2.97 Å and Fe–Fe 2.98 Å.", "Formation energy: −1.600 eV per atom, from Co's fitted energy, Fe's fitted energy and O₂'s fitted energy.", "Magnetism: ferrimagnetic, with a net moment of 3.00 μB per formula unit (μ₀M = 0.472 T). Spins are parallel out to 2.98 Å, and opposed in all of the Fe1–Fe2 pairs at 3.45 Å and in all of the Co–Fe2 pairs at 3.47 Å. The moments within atomic spheres, whose radii are about 0.4 of each atom's shortest bond and so grow with it, are Co 2.56, Fe1 3.96, Fe2 −3.73, O1 0.09 μB.", "This is the lowest state found from 19 collinear starts. On the structure relaxed from parallel spins, rougher runs with fewer k-points give the states these energies in meV per Co or Fe atom, by the share of pairs that are opposed: this order (none of Co–Co at 2.97 Å, none of Co–Fe1 at 2.99 Å, all of Fe1–Fe2 at 3.48 Å and all of Co–Fe2 at 3.55 Å), −199; all of Co–Co at 2.97 Å, half of Co–Fe1 at 2.99 Å, all of Fe1–Fe2 at 3.48 Å and half of Co–Fe2 at 3.55 Å, −157; none of Co–Co at 2.97 Å, half of Co–Fe1 at 2.99 Å, half of Fe1–Fe2 at 3.48 Å and all of Co–Fe2 at 3.55 Å, −128; Co opposed to Fe (none of Co–Co at 2.97 Å, all of Co–Fe1 at 2.99 Å, none of Fe1–Fe2 at 3.48 Å and all of Co–Fe2 at 3.55 Å), −58; parallel, 0. With each relaxed and with the full k-points, this state lies 206 meV per Co or Fe atom below parallel spins. The list leaves out further states, from −117 up.", "Occupations of the d shells' natural orbitals, out of 1 for each spin, with U = 2.3 eV on Co and 2.5 eV on Fe: Co, majority 1.00 × 2, 0.99 × 2, 0.98 and minority 0.99, 0.98, 0.15, 0.13, 0.04; Fe1, majority 1.00 × 3, 0.99 × 2 and minority 0.27 × 2, 0.10, 0.09, 0.08; Fe2, majority 0.99 × 5 and minority 0.22, 0.21, 0.20, 0.13 × 2.", "These electrons may settle in several states, and this is the lowest that a search found in this cell.", "Band gap (r²SCAN+U): 1.43 eV, indirect, from the zone-boundary point k = (0, 0, 1) to Γ. Both edges belong to the minority spin. The least direct gap within one spin is 1.54 eV, at the zone-boundary point k = (0, 0, 1). Here k is in the reciprocal axes of the conventional cell."]}, "run_times": {"this_calculation": ["The learned potential PET-OMat, first guess at the structure, which DFT may not use (14 atoms): 10 s on 4 vCPUs (Intel Xeon).", "r²SCAN+U single point, 24 runs: from 5 s (14 atoms, 48 k-points, light settings) to 34 s (28 atoms, 24 k-points, spin-polarised, light settings) on 4 vCPUs, summing to 6.5 min.", "r²SCAN+U single point, 2 runs (14 atoms, 300 k-points, spin-polarised): 8 to 10 s each on 16 vCPUs (AMD EPYC).", "r²SCAN+U search for the lowest filling of the orbitals, 2 runs (14 atoms, 16 k-points, spin-polarised, light settings): 9 to 58 s each on 4 vCPUs (AMD EPYC).", "r²SCAN+U relaxation, 2 runs (14 atoms, spin-polarised, 5 steps): 9 s (4×4×4 k-mesh) and 32 s (5×5×5 k-mesh) on 16 vCPUs (AMD EPYC).", "r²SCAN+U single point with band energies, 2 runs (14 atoms, 300 k-points, spin-polarised): 10 s (bands at 93 k-points) and 16 s (bands at 23 k-points) on 16 vCPUs (AMD EPYC).", "Together these used 54 vCPU-minutes."]}}